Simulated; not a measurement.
{"formula": "La8SnSb5", "space_group": "I-4", "property": "Mössbauer parameters", "of": {"nucleus": "119Sn"}, "method": {"name": "r²SCAN+rVV10", "program": "dft", "known_error": "In our tests its isomer shifts missed 27 measured ones by 0.12 mm/s on average, and its splittings were typically a quarter off, and too large for tin(II)."}, "notes": ["The parameters are for atoms at rest. Velocities are for the γ ray of 23.87 keV. The splitting has the sign of eQVzz, for the excited level's tabulated quadrupole moment Q of −132 mb (Stone, IAEA, INDC(NDS)-0833, 2021).", "The isomer shift is against CaSnO₃ or SnO₂, from the density at the nucleus by a straight line that is fitted to the measured shifts of 27 sites. How well it ranks similar crystals hasn't been tested.", "Spin–orbit coupling is left out, which can move the gradients at and beside Sn and Sb. In our tests it moved some heavy elements' by next to nothing, and Bi's in Bi₂Se₃ by over half."], "values": {"sites": {"Sn": {"isomer_shift_mm_per_s": 1.9, "quadrupole_splitting_mm_per_s": -0.32, "Vzz_1e21_V_per_m2": 3.88, "asymmetry": 0, "Vzz_axis": "along c"}}}, "structure": {"cell": {"a": 9.691, "c": 9.697}, "sites": [["La", "8g", 0.0691, 0.3213, 0.9454], ["La", "8g", 0.0712, 0.1791, 0.3038], ["Sn", "2a", 0, 0, 0], ["Sb", "2c", 0, 0.5, 0.25], ["Sb", "8g", 0.1251, 0.2489, 0.6251]], "relaxed_in": "r²SCAN+rVV10", "starting_structure": "a calculated one from the Alexandria database"}, "ground_state": {"method": "r²SCAN+rVV10", "program": "dft", "energy_above_hull_meV_per_atom": 1, "magnetic_order": "none"}, "notes_on_the_results": {"notes": ["By Löwdin's projections, Sn's valence shell holds 1.38 s and 3.15 p electrons, of which the p orbital along the axis of Vzz holds 1.05 electrons, and the two across it 1.05 each on average. These counts move charge from anions to cations, so they compare only between sites with like neighbours, and to about 0.03 electron. In our tests an imbalance of under 0.2 electron followed the gradient poorly. In a few test crystals an s electron was worth about +3.6 mm/s of shift, and a p electron −0.4."]}, "run_times": {"this_property": ["r²SCAN+rVV10 single point with electric field gradients, 2 runs (14 atoms): 24 s (192 k-points) and 41 s (500 k-points) on 16 vCPUs (AMD EPYC).", "r²SCAN+rVV10 single point (14 atoms, 192 k-points): 41 s on 16 vCPUs (AMD EPYC).", "Together these used 28 vCPU-minutes."]}}